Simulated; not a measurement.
{"formula": "SrPd3Au2", "space_group": "P6/mmm", "property": "band gap", "method": {"name": "HSE06, without phonons or spin–orbit coupling", "program": "dft", "known_error": "In our tests HSE06 closed several narrow gaps, of up to 0.3 eV, and an optical one of 0.75 eV. A zero can also be false where the real crystal has a lower symmetry."}, "values": {"band_gap_eV": 0.0, "band_gap_with_spin_orbit_eV": null}, "structure": {"cell": {"a": 5.518, "c": 4.474}, "sites": [["Sr", "1a", 0, 0, 0], ["Pd", "3g", 0.5, 0, 0.5], ["Au", "2c", "1/3", "2/3", 0]], "relaxed_in": "r²SCAN", "starting_structure": "a calculated one from the Open Quantum Materials Database"}, "ground_state": {"method": "r²SCAN", "program": "dft", "energy_above_hull_meV_per_atom": 0, "band_gap_eV": 0.0, "band_gap_with_spin_orbit_eV": 0.0, "magnetic_order": "none"}, "notes_on_the_results": {"notes": ["HSE06 with spin–orbit coupling wasn't run, since so plain a metal would have no gap with it either."]}, "run_times": {"this_property": ["HSE06 single point with band energies (6 atoms, 150 k-points, bands at 10 k-points): 27 s on 16 vCPUs (AMD EPYC)."]}}